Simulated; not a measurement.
{"series": "Core levels of the products of the adsorption of ethyl compounds, EtX, on bare β-Si₃N₄(0001)", "what_changes": "the head group X", "about": "These values are gathered from the members' own records, and the series may have further members that aren't given here. A pair of members is compared in the methods that have both. The methods disagree on it if two put it in opposite orders, each by more than any stated margin, and it's otherwise too close to tell if one is within that margin. Signs are counted likewise. A percentage is null where the mean size is within the margin. Agreement between methods doesn't show that they're right.", "quantities": [{"quantity": "C 1s binding energy from the clean face's vacuum level, in eV", "methods_and_checks": ["Plane-wave PAW DFT in VASP 6.6.1, as the difference of total energies with and without a core hole, corrected on a surface for the hole's periodic images. Each functional takes the same structure, which r²SCAN+rVV10 in our DFT code relaxed, mostly from a learned potential's proposal. Each element's binding energies are tied to one measured line, so the functionals' agreement on their size shows little, and it's their changes between members that test them. The runs have a frozen core, and on our test molecules r²SCAN's 2p shifts of Al, Si, P and S were on average 6 to 7% larger than all-electron PySCF's, by up to 0.6 eV, and some metals' were off by as large a share or more. A small shift whose initial- and final-state parts nearly cancel can be off by a larger one. A member with unlike atoms of an element gives the sort that its note names. Unless the quantity names an element, that atom can be of another element from one member to the next, as the one that binds comes first. Outside metals each face has its own zero, its vacuum level, so a change of binding energy between faces includes that of their potentials, and spectra wouldn't show it as it stands. Members can differ in their site and coverage, and their own records have the known errors."], "members": [{"member": "C2H6", "note": "1s of C in C2H5, bonded to 2 H and C, and to Si of the surface; its sort is unchecked against measurements", "r²SCAN": 289.13, "HSE06": 289.15, "PBEsol": 289.27}, {"member": "EtOH", "note": "1s of C in C2H5O, bonded to 2 H, O and C; its sort is unchecked against measurements", "r²SCAN": 291.31, "HSE06": 291.33, "PBEsol": 291.32}, {"member": "EtSH", "note": "1s of C in C2H5S, bonded to 2 H, C and S; its sort is unchecked against measurements", "r²SCAN": 290.93, "HSE06": 291.01, "PBEsol": 290.92}], "agreement": {"margin": 0.1, "all methods": {"on_each_member's_sign": {"agree": 3, "disagree": 0}, "on_each_pair's_order": {"agree": 3, "disagree": 0}}, "HSE06 against r²SCAN": {"on_each_member's_sign": {"agree": 3, "disagree": 0}, "on_each_pair's_order": {"agree": 3, "disagree": 0}, "mean_difference": 0.04, "mean_absolute_difference_as_percent_of_the_mean_size": 0.0, "mean_absolute_difference_in_changes_between_members_as_percent_of_their_mean_size": 2.8}, "PBEsol against r²SCAN": {"on_each_member's_sign": {"agree": 3, "disagree": 0}, "on_each_pair's_order": {"agree": 3, "disagree": 0}, "mean_difference": 0.0467, "mean_absolute_difference_as_percent_of_the_mean_size": 0.0, "mean_absolute_difference_in_changes_between_members_as_percent_of_their_mean_size": 6.9}}}, {"quantity": "shift of the named atom's line from the free molecule's, in eV", "methods_and_checks": ["Plane-wave PAW DFT in VASP 6.6.1, as the difference of total energies with and without a core hole, corrected on a surface for the hole's periodic images. Each functional takes the same structure, which r²SCAN+rVV10 in our DFT code relaxed, mostly from a learned potential's proposal. Each element's binding energies are tied to one measured line, so the functionals' agreement on their size shows little, and it's their changes between members that test them. The runs have a frozen core, and on our test molecules r²SCAN's 2p shifts of Al, Si, P and S were on average 6 to 7% larger than all-electron PySCF's, by up to 0.6 eV, and some metals' were off by as large a share or more. A small shift whose initial- and final-state parts nearly cancel can be off by a larger one. A member with unlike atoms of an element gives the sort that its note names. Unless the quantity names an element, that atom can be of another element from one member to the next, as the one that binds comes first. Outside metals each face has its own zero, its vacuum level, so a change of binding energy between faces includes that of their potentials, and spectra wouldn't show it as it stands. Members can differ in their site and coverage, and their own records have the known errors."], "members": [{"member": "C2H6", "note": "1s of C in C2H5, bonded to 2 H and C, and to Si of the surface; counted from free C2H6's C bonded to 3 H and C; its sort is unchecked against measurements", "r²SCAN": -1.6, "HSE06": -1.59, "PBEsol": -1.49}, {"member": "EtOH", "note": "1s of O in C2H5O, bonded to C, and to Si of the surface; counted from free EtOH's O bonded to H and C; its sort is unchecked against measurements", "r²SCAN": -1.67, "HSE06": -1.72, "PBEsol": -1.6}, {"member": "EtSH", "note": "2p3/2 of S in C2H5S, bonded to C, and to N and Si of the surface; counted from free EtSH's S bonded to H and C; its sort is unchecked against measurements", "r²SCAN": 1.37, "HSE06": 1.44, "PBEsol": 1.29}], "agreement": {"margin": 0.1, "all methods": {"on_each_member's_sign": {"agree": 3, "disagree": 0}, "on_each_pair's_order": {"agree": 2, "disagree": 0, "too_close_to_tell": 1}}, "HSE06 against r²SCAN": {"on_each_member's_sign": {"agree": 3, "disagree": 0}, "on_each_pair's_order": {"agree": 2, "disagree": 0, "too_close_to_tell": 1}, "mean_difference": 0.01, "mean_absolute_difference_as_percent_of_the_mean_size": 2.8, "mean_absolute_difference_in_changes_between_members_as_percent_of_their_mean_size": 3.9}, "PBEsol against r²SCAN": {"on_each_member's_sign": {"agree": 3, "disagree": 0}, "on_each_pair's_order": {"agree": 2, "disagree": 0, "too_close_to_tell": 1}, "mean_difference": 0.0333, "mean_absolute_difference_as_percent_of_the_mean_size": 5.6, "mean_absolute_difference_in_changes_between_members_as_percent_of_their_mean_size": 6.3}}}, {"quantity": "shift from the substrate's own line, of a surface atom that the species has changed, in eV", "methods_and_checks": ["Plane-wave PAW DFT in VASP 6.6.1, as the difference of total energies with and without a core hole, corrected on a surface for the hole's periodic images. Each functional takes the same structure, which r²SCAN+rVV10 in our DFT code relaxed, mostly from a learned potential's proposal. Each element's binding energies are tied to one measured line, so the functionals' agreement on their size shows little, and it's their changes between members that test them. The runs have a frozen core, and on our test molecules r²SCAN's 2p shifts of Al, Si, P and S were on average 6 to 7% larger than all-electron PySCF's, by up to 0.6 eV, and some metals' were off by as large a share or more. A small shift whose initial- and final-state parts nearly cancel can be off by a larger one. A member with unlike atoms of an element gives the sort that its note names. Unless the quantity names an element, that atom can be of another element from one member to the next, as the one that binds comes first. Outside metals each face has its own zero, its vacuum level, so a change of binding energy between faces includes that of their potentials, and spectra wouldn't show it as it stands. Members can differ in their site and coverage, and their own records have the known errors."], "members": [{"member": "C2H6", "note": "2p3/2 of surface Si bonded to 3 N, and to C of the species; its sort is unchecked against measurements", "r²SCAN": -0.9, "HSE06": -0.89, "PBEsol": -0.83}, {"member": "EtOH", "note": "2p3/2 of surface Si bonded to 3 N, and to O of the species; its sort is unchecked against measurements", "r²SCAN": 0.45, "HSE06": 0.47, "PBEsol": 0.42}, {"member": "EtSH", "note": "2p3/2 of surface Si bonded to 3 N, and to S of the species; its sort is unchecked against measurements", "r²SCAN": 0.08, "HSE06": 0.18, "PBEsol": 0.09}], "agreement": {"margin": 0.1, "all methods": {"on_each_member's_sign": {"agree": 2, "disagree": 0, "too_close_to_tell": 1}, "on_each_pair's_order": {"agree": 3, "disagree": 0}}, "HSE06 against r²SCAN": {"on_each_member's_sign": {"agree": 2, "disagree": 0, "too_close_to_tell": 1}, "on_each_pair's_order": {"agree": 3, "disagree": 0}, "mean_difference": 0.0433, "mean_absolute_difference_as_percent_of_the_mean_size": 9.1, "mean_absolute_difference_in_changes_between_members_as_percent_of_their_mean_size": 6.7}, "PBEsol against r²SCAN": {"on_each_member's_sign": {"agree": 2, "disagree": 0, "too_close_to_tell": 1}, "on_each_pair's_order": {"agree": 3, "disagree": 0}, "mean_difference": 0.0167, "mean_absolute_difference_as_percent_of_the_mean_size": 7.7, "mean_absolute_difference_in_changes_between_members_as_percent_of_their_mean_size": 7.4}}}]}